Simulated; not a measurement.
{"formula": "ZrTiCo", "space_group": "Imma", "property": "magnetic ground state among collinear orders", "method": {"name": "r²SCAN", "program": "dft", "known_error": "On metals of V to Ni other than oxides and halides in our tests, it told rightly whether a magnet has a net moment or is an antiferromagnet in 82 of 96, made strong magnets' net moments 14% too large on average, and gave moments to 13 of 22 that have no magnetic order. Its competing phases and elements may have used any of our builds. Put on one zero, their energies agreed within 0.13 meV per atom in nine of ten, but about one magnetic run in fifty ended in another state."}, "notes": ["The moments are spins alone, and a site's is that within a sphere whose radius is about 0.4 of its atom's shortest bond.", "r²SCAN puts the magnetic metals Cr, Fe and Co too low in energy beside many of their compounds, so one that has been made can seem unstable, most of all where that element is among its competing phases.", "Plain r²SCAN's moments in the antiferromagnetic metals that we tested were about right where the measured ones are large, but 1 to 2 μB too high where those are about 2 μB or less. Plain r²SCAN also gives moments, small or large, to many metals that have no magnetic order."], "caution": "Some of these results are doubtful; see the notes after them.", "structure": {"cell": {"a": 5.31, "b": 5.46, "c": 6.674}, "sites": [["Zr", "4e", 0, 0.25, 0.609], ["Ti", "4a", 0, 0, 0], ["Co", "4c", 0.25, 0.25, 0.25]], "relaxed_in": "r²SCAN", "starting_structure": "a calculated one from the Alexandria database"}, "values": {"magnetic_order": "antiferromagnetic", "kind_of_order_is_decided_in_this_method": false, "net_moment_μB_per_formula_unit": 0.0, "site_moments_μB": {"Co": [0.45, -0.45]}, "list_of_orders": [{"order": "the ground state's order (spins opposed in all of the Co–Co pairs at 2.65 Å)", "energy_meV_per_magnetic_atom": -0.4}, {"order": "no moments", "energy_meV_per_magnetic_atom": 0}]}, "ground_state": {"method": "r²SCAN", "program": "dft", "energy_above_hull_meV_per_atom": 62}, "notes_on_the_results": {"notes": ["By their coarse meshes of k-points, the list's energies can be several meV off.", "The magnetic order is undecided, since the lowest states are too close to rank with confidence. The values are for one of them. Spins are opposed in all of the Co–Co pairs at 2.66 Å. The spins form alternating (100) layers, 2.7 Å apart. DFT often gives a metal weak moments that the real one lacks, so this one's may not be real.", "This is the lowest state found from nine collinear starts. The list's distances and energies, per Co, are from rougher runs with fewer k-points, on the structure relaxed from parallel spins. With the two compared states relaxed and with the full k-points, this state lies 0.9 meV per Co below the state without moments."]}}